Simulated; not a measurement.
{"formula": "Sc2InSe4", "space_group": "Cmcm", "property": "orbital make-up of the electronic states", "method": {"name": "r²SCAN, with Löwdin's projections of the states", "program": "our DFT code", "known_error": "In our tests on 61 crystals, our DFT code and VASP agreed within 0.05 eV on a centre and 1 point on a share nine times in ten, but another choice of orbitals often changes a share by 10 to 60% of itself, and typically moves a centre by 0.1 eV, or by 0.3 for an early metal's d and 0.7 for a metal's p."}, "notes": ["Our DFT code projects the states on free atoms' orbitals, made orthogonal by Löwdin's method, and our own script averages over energy, so counts and shares are approximate.", "A shell's centre is the mean energy of the middle 80% of its filled states, over all its element's atoms, and its marks are the means around their 10% and 90% points. Its count includes its share of the bonds, so a formally empty shell has one too.", "Energies are from the Fermi level, and states are counted down to −17 eV. A shell may have gaps between its marks, so its centre is a mean and needn't be a level. Weight in a distant band can pull a mark far out, and the centre too.", "Densities of states are of both spins, and are converged to about 5%, except beside narrow peaks and in dips. Those at the Fermi level are averaged over about 0.1 eV, so beside a steep edge they take in its tail.", "The rest of the states lies in shells that aren't named, such as most elements' outer s, or in no orbital, as between the atoms. Most metals' empty p shells aren't projected on, so their neighbours' counts and shares take in part of that weight.", "The d shell of Sc is wide enough to take in part of the neighbours' states, so its weight in the filled states and at the Fermi level can be too high.", "These states are calculated without spin–orbit coupling, which would split In 5p and Se 4p."], "structure": {"cell": {"a": 3.829, "b": 12.826, "c": 13.564}, "sites": [["Sc", "8f", 0, 0.3645, 0.0648], ["In", "4c", 0, 0.1046, 0.25], ["Se", "4a", 0, 0, 0], ["Se", "4c", 0, 0.4477, 0.25], ["Se", "8f", 0, 0.272, 0.6141]], "relaxed_in": "r²SCAN", "starting_structure": "a calculated one from the Alexandria database"}, "values": {"filled_shells": {"Sc 3d": {"electrons_per_atom": 1.6, "centre_eV": null, "lower_mark_eV": null, "upper_mark_eV": -1.5}, "In 5s": {"electrons_per_atom": 1.4, "centre_eV": -4.21, "lower_mark_eV": -7.8, "upper_mark_eV": -0.2}, "In 5p": {"electrons_per_atom": 1.3, "centre_eV": null, "lower_mark_eV": null, "upper_mark_eV": -2.2}, "Se 4p": {"electrons_per_atom": 4.7, "centre_eV": -3.17, "lower_mark_eV": -5.0, "upper_mark_eV": -1.6}}, "states_at_the_fermi_level_per_eV_per_atom": 0.29, "mean_states_per_eV_per_atom_in_ranges_from_the_fermi_level": {"−1.5 to 0 eV": 0.2, "−0.3 to 0 eV": 0.21, "0 to 0.3 eV": 0.34, "0 to 1.5 eV": 0.35}, "shares_at_the_fermi_level_percent": {"In 5s": 34, "Sc 3d": 31, "Se 4p": 28, "In 5p": 2, "the rest": 5}, "states_at_the_fermi_level_per_eV_per_atom_of_its_element": {"Sc 3d": 0.31, "In 5s": 0.69, "In 5p": 0.047, "Se 4p": 0.14}}, "ground_state": {"method": "r²SCAN", "program": "our DFT code", "energy_above_hull_meV_per_atom": 111, "magnetic_order": "none"}, "notes_on_the_results": {"notes": ["Part of Sc 3d lies far down, among the s bands, which pull its lower mark down to −9.2 eV, and can pull its centre too, which comes out at −3.30 eV, so neither is given as a value.", "Part of In 5p lies far down, among the s bands, which pull its lower mark down to −13.5 eV, and can pull its centre too, which comes out at −6.19 eV, so neither is given as a value.", "Within 1.5 eV of the Fermi level the density of states, per eV and atom and averaged over about 0.1 eV, is highest (1.01) at the upper end of that range. Within 1.5 eV of the Fermi level it is lowest (0.013) at −0.80 eV."]}, "run_times": {"this_property": ["Our DFT code, r²SCAN single point with density of states (14 atoms, 300 k-points, 1,620-point k-mesh for the density of states): 63 s on 16 vCPUs (AMD EPYC)."]}}